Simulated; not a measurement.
{"formula": "TiCoNiPt", "space_group": "Pmmm", "property": "magnetic ground state among collinear orders", "method": {"name": "r²SCAN", "program": "dft", "known_error": "On metals of V to Ni other than oxides and halides in our tests, it told rightly whether a magnet has a net moment or is an antiferromagnet in 82 of 96, made strong magnets' net moments 14% too large on average, and gave moments to 13 of 22 that have no magnetic order. Its competing phases and elements may have used any of our builds. Put on one zero, their energies agreed within 0.13 meV per atom in nine of ten, but about one magnetic run in fifty ended in another state."}, "notes": ["The moments are spins alone, and a site's is that within a sphere whose radius is about 0.4 of its atom's shortest bond.", "The values with spin–orbit coupling rest on a further run, with no atom moved and the spins started along c. All the others leave it out.", "Moments that are too large can reverse the polarisation's sign, as they do in iron.", "r²SCAN puts the magnetic metals Cr, Fe and Co too low in energy beside many of their compounds, so one that has been made can seem unstable, most of all where that element is among its competing phases.", "In our tests r²SCAN made most magnetic metals' net moments too large, a few by over half. A weak moment can be several times too large, and even a large one may not be real."], "caution": "Some of these results are doubtful; see the notes after them.", "values": {"magnetic_order": "ferromagnetic", "kind_of_order_is_decided_in_this_method": true, "net_moment_μB_per_formula_unit": 0.89, "magnetisation_T": 0.2, "site_moments_μB": {"Ti": -0.41, "Co": 1.23, "Ni": 0.28, "Pt": 0.09}, "spin_polarisation_at_fermi_level_percent": -81, "with_spin_orbit": {"sizes_of_spin_moments_μB": {"Ti": 0.39, "Co": 1.23, "Ni": 0.27}, "net_spin_moment_μB_per_formula_unit": 0.89}, "without_it_on_the_same_k_points": {"sizes_of_spin_moments_μB": {"Ti": 0.4, "Co": 1.23, "Ni": 0.28}, "net_spin_moment_μB_per_formula_unit": 0.89}, "list_of_orders": [{"order": "parallel spins", "energy_meV_per_magnetic_atom": 0}, {"order": "spins opposed in none of the Co–Co pairs at 3.67 Å and half at 3.78 Å", "energy_meV_per_magnetic_atom": 12.3}, {"order": "spins opposed in none of the Co–Co pairs at 3.67 Å and all at 3.78 Å", "energy_meV_per_magnetic_atom": 23}, {"order": "spins opposed in half of the Co–Co pairs at 3.67 Å and all at 3.78 Å", "energy_meV_per_magnetic_atom": 71}, {"order": "spins opposed in all of the Co–Co pairs at 3.67 Å and all at 3.78 Å", "energy_meV_per_magnetic_atom": 94}]}, "structure": {"cell": {"a": 3.664, "b": 3.669, "c": 3.782}, "sites": [["Ti", "1a", 0, 0, 0], ["Co", "1f", 0.5, 0.5, 0], ["Ni", "1d", 0.5, 0, 0.5], ["Pt", "1g", 0, 0.5, 0.5]], "relaxed_in": "r²SCAN", "starting_structure": "a calculated one from the Alexandria database"}, "ground_state": {"method": "r²SCAN", "program": "dft", "energy_above_hull_meV_per_atom": 12}, "notes_on_the_results": {"notes": ["By their coarse meshes of k-points, the list's energies can be several meV off.", "The polarisation is averaged over about 0.1 eV, and is negative since it favours the minority spin.", "The opposed moments on Ti are too small to count in the order's name, and over 0.5 μB they would make it ferrimagnetic.", "This is the lowest state found from 11 collinear starts. The list's distances and energies, per Co, are from rougher runs with fewer k-points, on the structure relaxed from parallel spins. With the two compared states relaxed and with the full k-points, the best other state of short period (spins opposed in none of the pairs at 3.67 Å and all at 3.78 Å) lies 22 meV per Co higher. An order that turns over less often, as with two layers up and two down, or unevenly, as with one spin in four, lies closer to parallel spins, at +11.0 meV per Co with the full k-points, but isn't counted as the best other state. The list leaves out further states, from +93 up."]}}